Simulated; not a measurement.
{"formula": "BaFeN2", "space_group": "Cmce", "property": "infrared spectrum", "method": {"name": "r²SCAN, from the harmonic vibrations at Γ and the Born charges, with those charges from Berry phases, and with the electronic permittivity in HSE06", "program": "dft", "known_error": "In our tests of r²SCAN on 200 measured infrared and Raman lines of 41 crystals, half of the frequencies were within 1.6% and nine in ten within 7%, soft ones worst, but no intensity was compared with a measurement; none of those tests was on a magnet."}, "notes": ["In our tests HSE06's electronic permittivity was 5% below the measured one in MnO, and 7 to 25% below PBEsol+U's in four oxides.", "By symmetry, the optical modes are 7Ag + 5B1g + 4B2g + 8B3g, seen in Raman spectra alone; 7B1u + 6B2u + 4B3u, seen in infrared spectra alone; and 4Au, seen in neither.", "Only a few kinds of bond are examined in naming a mode's motion, so it may also stretch others.", "The magnetic order has less symmetry than the atoms, and the modes are averaged over its domains, so any splitting that it causes is left out.", "The lines are at their harmonic, transverse frequencies. Stability away from Γ wasn't calculated. Intensities are areas, averaged over directions and for a mole of the formula as it's written. A relative one has the largest as 100, and is null where symmetry forbids the line. Brackets give the direction of the field that is absorbed. Only the main shares of the kinetic energy are given.", "The remaining notes are on the crystal's structure and ground state.", "r²SCAN can choose the wrong magnetic order, or give one to a crystal that really has none."], "caution": "The crystal's structure or ground state is in some doubt; see the notes after the results.", "structure": {"cell": {"a": 5.784, "b": 11.34, "c": 7.709}, "sites": [["Ba", "8f", 0, 0.1609, 0.0619], ["Fe", "8f", 0, 0.0508, 0.6353], ["N", "8e", 0.25, 0.4002, 0.25], ["N", "8f", 0, 0.1092, 0.4111]], "relaxed_in": "r²SCAN", "starting_structure": "a calculated one, made by putting other elements into a structure from the Materials Project or the Crystallography Open Database and relaxing it with the learned potential PET-OMat"}, "values": {"infrared_active_lines": 17, "strongest_line_cm-1": 755, "its_intensity_km_per_mol": 1205, "total_intensity_km_per_mol": 3359, "highest_polar_longitudinal_frequency_cm-1": 816, "lines": [{"frequency_cm-1": 58, "symmetry": "Au", "relative_intensity": null, "raman_active": false, "kinetic_energy": "Ba 84%"}, {"frequency_cm-1": 71, "symmetry": "B1u (∥ c)", "relative_intensity": 0, "raman_active": false, "kinetic_energy": "Ba 95%"}, {"frequency_cm-1": 82, "symmetry": "B1g", "relative_intensity": null, "raman_active": true, "kinetic_energy": "Ba 68%, Fe 19%"}, {"frequency_cm-1": 91, "symmetry": "Ag", "relative_intensity": null, "raman_active": true, "kinetic_energy": "Ba 96%"}, {"frequency_cm-1": 91, "symmetry": "B3g", "relative_intensity": null, "raman_active": true, "kinetic_energy": "Ba 99%"}, {"frequency_cm-1": 107, "symmetry": "Ag", "relative_intensity": null, "raman_active": true, "kinetic_energy": "Ba 98%"}, {"frequency_cm-1": 108, "symmetry": "B3u (∥ a)", "relative_intensity": 10, "raman_active": false, "kinetic_energy": "Fe 42%, Ba 38%, N 20%"}, {"frequency_cm-1": 110, "symmetry": "B2u (∥ b)", "relative_intensity": 14, "raman_active": false, "kinetic_energy": "Ba 36%, Fe 32%, N 31%"}, {"frequency_cm-1": 112, "symmetry": "B2g", "relative_intensity": null, "raman_active": true, "kinetic_energy": "Ba 95%"}, {"frequency_cm-1": 112, "symmetry": "B3g", "relative_intensity": null, "raman_active": true, "kinetic_energy": "Ba 100%"}, {"frequency_cm-1": 115, "symmetry": "B2u (∥ b)", "relative_intensity": 1, "raman_active": false, "kinetic_energy": "Ba 95%"}, {"frequency_cm-1": 125, "symmetry": "B1u (∥ c)", "relative_intensity": 11, "raman_active": false, "kinetic_energy": "Fe 46%, Ba 35%, N 19%"}, {"frequency_cm-1": 133, "symmetry": "B1g", "relative_intensity": null, "raman_active": true, "kinetic_energy": "Fe 35%, N 33%, Ba 32%"}, {"frequency_cm-1": 157, "symmetry": "B2g", "relative_intensity": null, "raman_active": true, "kinetic_energy": "N 85%"}, {"frequency_cm-1": 158, "symmetry": "Au", "relative_intensity": null, "raman_active": false, "kinetic_energy": "N 64%, Fe 20%, Ba 16%"}, {"frequency_cm-1": 169, "symmetry": "Ag", "relative_intensity": null, "raman_active": true, "kinetic_energy": "Fe 54%, N 43%"}, {"frequency_cm-1": 187, "symmetry": "B3u (∥ a)", "relative_intensity": 0, "raman_active": false, "kinetic_energy": "N 100%"}, {"frequency_cm-1": 191, "symmetry": "B1u (∥ c)", "relative_intensity": 3, "raman_active": false, "kinetic_energy": "Fe 71%, N 22%"}, {"frequency_cm-1": 218, "symmetry": "B3g", "relative_intensity": null, "raman_active": true, "kinetic_energy": "Fe 75%, N 24%"}, {"frequency_cm-1": 222, "symmetry": "B2u (∥ b)", "relative_intensity": 2, "raman_active": false, "kinetic_energy": "Fe 70%, N 25%"}, {"frequency_cm-1": 225, "symmetry": "B1g", "relative_intensity": null, "raman_active": true, "kinetic_energy": "N 78%, Fe 21%"}, {"frequency_cm-1": 293, "symmetry": "B3g", "relative_intensity": null, "raman_active": true, "kinetic_energy": "Fe 67%, N 32%"}, {"frequency_cm-1": 296, "symmetry": "B1g", "relative_intensity": null, "raman_active": true, "kinetic_energy": "N 88%"}, {"frequency_cm-1": 301, "symmetry": "Ag", "relative_intensity": null, "raman_active": true, "kinetic_energy": "Fe 64%, N 34%"}, {"frequency_cm-1": 307, "symmetry": "B2g", "relative_intensity": null, "raman_active": true, "kinetic_energy": "N 77%, Fe 23%"}, {"frequency_cm-1": 324, "symmetry": "Au", "relative_intensity": null, "raman_active": false, "kinetic_energy": "N 100%"}, {"frequency_cm-1": 350, "symmetry": "B3g", "relative_intensity": null, "raman_active": true, "kinetic_energy": "N 61%, Fe 39%"}, {"frequency_cm-1": 353, "symmetry": "B1u (∥ c)", "relative_intensity": 9, "raman_active": false, "kinetic_energy": "N 85%, Fe 15%"}, {"frequency_cm-1": 356, "symmetry": "B3u (∥ a)", "relative_intensity": 18, "raman_active": false, "kinetic_energy": "N 81%, Fe 19%"}, {"frequency_cm-1": 380, "symmetry": "B2u (∥ b)", "relative_intensity": 4, "raman_active": false, "kinetic_energy": "N 70%, Fe 29%"}, {"frequency_cm-1": 413, "symmetry": "B2g", "relative_intensity": null, "raman_active": true, "kinetic_energy": "Fe 67%, N 33%"}, {"frequency_cm-1": 420, "symmetry": "Au", "relative_intensity": null, "raman_active": false, "kinetic_energy": "Fe 75%, N 25%"}, {"frequency_cm-1": 442, "symmetry": "Ag", "relative_intensity": null, "raman_active": true, "kinetic_energy": "Fe 65%, N 35%"}, {"frequency_cm-1": 461, "symmetry": "B1u (∥ c)", "relative_intensity": 7, "raman_active": false, "kinetic_energy": "N 89%", "motion": "stretches Fe–N"}, {"frequency_cm-1": 462, "symmetry": "B2u (∥ b)", "relative_intensity": 7, "raman_active": false, "kinetic_energy": "N 81%, Fe 19%", "motion": "stretches Fe–N"}, {"frequency_cm-1": 496, "symmetry": "Ag", "relative_intensity": null, "raman_active": true, "kinetic_energy": "N 91%", "motion": "stretches Fe–N"}, {"frequency_cm-1": 502, "symmetry": "B3g", "relative_intensity": null, "raman_active": true, "kinetic_energy": "N 93%", "motion": "stretches Fe–N"}, {"frequency_cm-1": 597, "symmetry": "B1u (∥ c)", "relative_intensity": 5, "raman_active": false, "kinetic_energy": "N 78%, Fe 22%", "motion": "stretches Fe–N"}, {"frequency_cm-1": 607, "symmetry": "B2u (∥ b)", "relative_intensity": 35, "raman_active": false, "kinetic_energy": "N 77%, Fe 22%", "motion": "stretches Fe–N"}, {"frequency_cm-1": 663, "symmetry": "B3g", "relative_intensity": null, "raman_active": true, "kinetic_energy": "N 94%", "motion": "stretches Fe–N"}, {"frequency_cm-1": 695, "symmetry": "Ag", "relative_intensity": null, "raman_active": true, "kinetic_energy": "N 94%", "motion": "stretches Fe–N"}, {"frequency_cm-1": 755, "symmetry": "B3u (∥ a)", "relative_intensity": 100, "raman_active": false, "kinetic_energy": "N 86%", "motion": "stretches Fe–N"}, {"frequency_cm-1": 755, "symmetry": "B1g", "relative_intensity": null, "raman_active": true, "kinetic_energy": "N 86%", "motion": "stretches Fe–N"}, {"frequency_cm-1": 758, "symmetry": "B1u (∥ c)", "relative_intensity": 52, "raman_active": false, "kinetic_energy": "N 94%", "motion": "stretches Fe–N"}, {"frequency_cm-1": 773, "symmetry": "B3g", "relative_intensity": null, "raman_active": true, "kinetic_energy": "N 95%", "motion": "stretches Fe–N"}]}, "ground_state": {"method": "r²SCAN", "program": "dft", "energy_above_hull_meV_per_atom": 0, "magnetic_order": "antiferromagnetic"}, "notes_on_the_results": {"notes": ["The Born charges, as means over directions and each element's atoms, are 2.91 for Ba, 1.78 for Fe and −2.34 for N. A line's dipole needn't follow from the mean Born charges, since their principal values run from 0.85 to 2.94 for Fe and from −4.94 to −1.45 for N.", "The remaining notes are on the crystal's structure and ground state.", "Learned potentials relaxed some other structures of this formula and put them higher, and DFT didn't calculate them, so one may still be lower.", "In its magnetic order, a distortion shifts atoms by up to 0.06 Å, which is averaged out in the structure that is given.", "Without a U, the gap in r²SCAN of a compound with moments on an open d shell can be several times too narrow."]}, "run_times": {"this_property": ["r²SCAN finite-difference Γ-point phonons with their ground state (16 atoms, 160 k-points, spin-polarised): 22 min on 16 vCPUs (Intel Xeon).", "r²SCAN single point with Berry-phase polarisation, 31 runs (16 atoms, 245 k-points, spin-polarised): 14 to 86 s each on 16 vCPUs, summing to 20 min.", "HSE06 single point (16 atoms, 45 k-points, spin-polarised): 54 s on 16 vCPUs (Intel Xeon).", "HSE06 DFPT permittivity and Born charges with their ground state (16 atoms, 45 k-points, further k-points of its own for the field's response, spin-polarised): 23 min on 32 vCPUs (Intel Xeon).", "Together these used 24 vCPU-hours."]}}